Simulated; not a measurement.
{"formula": "CaIr2", "space_group": "P6_3/mmc", "property": "electric field gradients and quadrupole couplings", "method": {"name": "r²SCAN", "program": "dft", "known_error": "These runs use's own PAW data, which differ from the ground state's."}, "notes": ["The gradients are for atoms at rest. Vzz is the tensor's principal value of largest size. A coupling is the size of eQVzz/h, for the isotope's tabulated quadrupole moment Q (Stone, IAEA, INDC(NDS)-0833, 2021). A site's number counts its element's sites in the structure's order.", "Spin–orbit coupling is left out, which can move the gradients at and beside Ir. In our tests it moved some heavy elements' by next to nothing, and Bi's in Bi₂Se₃ by over half."], "caution": "Some of these results are doubtful; see the notes after them.", "values": {"sites": {"Ca": {"Vzz_1e21_V_per_m2": 0.1, "asymmetry": 0.0, "isotope": "43Ca", "quadrupole_coupling_size_MHz": 0.102, "highest_NQR_line_MHz": 0.022}, "Ir1": {"Vzz_1e21_V_per_m2": -16.4, "asymmetry": 0.0, "Vzz_axis": "along c", "isotope": "191Ir", "quadrupole_coupling_size_MHz": 324, "highest_NQR_line_MHz": 162}, "Ir2": {"Vzz_1e21_V_per_m2": -13.4, "asymmetry": 0.31, "Vzz_axis": "at right angles to c", "isotope": "191Ir", "quadrupole_coupling_size_MHz": 265, "highest_NQR_line_MHz": 134}}}, "structure": {"cell": {"a": 5.304, "c": 8.713}, "sites": [["Ca", "4f", "1/3", "2/3", 0.0687], ["Ir", "2a", 0, 0, 0], ["Ir", "6h", 0.8298, 0.6596, 0.25]], "relaxed_in": "r²SCAN", "starting_structure": "a calculated one from the Open Quantum Materials Database"}, "ground_state": {"method": "r²SCAN", "program": "dft", "energy_above_hull_meV_per_atom": 0, "magnetic_order": "none"}, "notes_on_the_results": {"notes": ["At Ir1, a coarser mesh of k-points changes the gradient by 6%.", "At Ir2, a coarser mesh of k-points changes the gradient by 14%.", "By Löwdin's projections in the DFT code, Ir1's d orbitals hold 7.95 electrons, and dxy + dx²−y² − (dxz + dyz)/2 − dz² is +0.31, with z along the axis of Vzz; Ir2's d orbitals hold 7.99 electrons, and dxy + dx²−y² − (dxz + dyz)/2 − dz² is +0.30, with z along the axis of Vzz. These counts move charge from anions to cations, so they compare only between sites with like neighbours, and to about 0.03 electron. A positive imbalance makes Vzz more positive, but uneven p orbitals, which aren't counted, often outweigh it.", "The gradient at Ir1 and Ir2 is less sure than the known error says.", "At Ca, a coarser mesh of k-points may change the gradient by up to a quarter, or by 0.04 × 10²¹ V/m² where it is small.", "The remaining notes are on the crystal's structure and ground state.", "Learned potentials relaxed some other structures of this formula and put them higher, and DFT didn't calculate them, so one may still be lower."]}, "run_times": {"this_property": ["r²SCAN single point with electric field gradients (12 atoms, 1,152 k-points): 80 s on 4 vCPUs (Intel Xeon).", "r²SCAN single point with electric field gradients on a coarser k-mesh as a check (12 atoms, 600 k-points): 33 s on 4 vCPUs (Intel Xeon).", "r²SCAN single point (12 atoms, 600 k-points): 67 s on 4 vCPUs (Intel Xeon).", "Together these used 12 vCPU-minutes."]}}